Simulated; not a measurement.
{"formula": "Mg17Al12", "space_group": "I-43m", "property": "phonon-limited electrical resistivity", "method": {"name": "Harmonic phonons and their coupling to the electrons by linear response in r²SCAN, without spin–orbit coupling, and then the Boltzmann equation, whose result our own script scales to the converged plasma energy", "program": "dft", "known_error": "In our tests it gave 0.35 to 1.6 times the measured resistivities of 37 compounds, and typically 0.85 times."}, "notes": ["The mesh of phonons stands for a supercell 18 Å wide. The electrons' smearing of 0.4 eV, with which the phonons were calculated, can hide a weak charge-density wave. For the sums over the Fermi surface, the phonons and their coupling were interpolated onto a much denser mesh.", "The wire is a square one along an edge of the cubic cell, whose walls scatter every electron diffusely. Wires in other directions may differ: in our two tests on cubic metals, they gave up to 7% more in NiAl, and about twice as much in ReO₃.", "In our tests on 20 superconductors, λ in r²SCAN was typically 1.5 times the value inferred from experiment."], "caution": "Some of these results are doubtful; see the notes after them.", "structure": {"cell": {"a": 10.459}, "sites": [["Mg", "2a", 0, 0, 0], ["Mg", "8c", 0.1726, 0.1726, 0.1726], ["Mg", "24g", 0.1432, 0.1432, 0.4592], ["Al", "24g", 0.0907, 0.0907, 0.7237]], "relaxed_in": "r²SCAN", "starting_structure": "a calculated one from the Materials Project"}, "values": {"resistivity_300K_microohm_cm": 15, "resistivity_rise_300K_percent_per_K": 0.38, "resistivity_77K_microohm_cm": 1.9, "resistivity_of_8nm_wire_along_best_of_three_axes_300K_microohm_cm": 37, "current_weighted_mean_free_path_300K_nm": 13, "drude_lifetime_300K_fs": 15, "electronic_thermal_conductivity_by_wiedemann_franz_300K_W_per_m_K": 48, "plasma_energy_eV": 4.6, "root_mean_square_fermi_speed_1e6_m_per_s": 0.7, "states_of_both_spins_at_fermi_level_per_eV_per_atom": 0.33, "electron_phonon_coupling_lambda": 0.3, "transport_electron_phonon_coupling": 0.29, "phonon_energy_below_which_half_of_the_transport_coupling_lies_meV": 24, "phonon_energy_below_which_half_of_the_resistivity_at_77K_lies_meV": 15}, "ground_state": {"method": "r²SCAN", "program": "dft", "energy_above_hull_meV_per_atom": 1, "magnetic_order": "none"}, "notes_on_the_results": {"notes": ["In μΩ cm, the resistivity is 1207 times the transport coupling, λ_tr, over the square of the plasma energy in eV, times 0.93 for how fully 300 K excites the phonons, and times 0.99 for the rest: the current favours the states that scatter least, and the bands change within kT of the Fermi level. The rise with temperature and the value at 77 K are by Ziman's formula, which at 77 K lay 10 to 80% above the full Boltzmann equation in our tests.", "The mean free path isn't scaled to the converged plasma energy, and its convergence with the mesh for the Fermi surface wasn't checked. With an eighth of the points on the mesh for the Fermi surface, the resistivity comes out within 1%, and the wire's differs by 1%. The full mesh's density of states is within 3% of the converged one. The phonons' own mesh wasn't refined."]}, "run_times": {"this_property": ["r²SCAN single point (29 atoms, 3×3×3 k-mesh): 18 s on 4 vCPUs (Intel Xeon).", "r²SCAN single point (29 atoms, 6×6×6 k-mesh): 19 s on 16 vCPUs (Intel Xeon).", "r²SCAN relaxation (29 atoms, 4×4×4 k-mesh, 2 steps): 6 s on 16 vCPUs (AMD EPYC).", "r²SCAN DFPT electron–phonon coupling with its ground state, Boltzmann resistivity and Eliashberg equations (29 atoms, 4×4×4 k-mesh, 2×2×2 q-mesh, 10×10×10 fine k- and q-mesh): 68 min on 60 vCPUs (Intel Xeon).", "Together these used 68 vCPU-hours."]}}